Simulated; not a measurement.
{"formula": "AlN", "space_group": "R3m", "property": "phonon spectrum", "method": {"name": "harmonic phonons by finite displacements in r²SCAN", "program": "The DFT code for the forces and phonopy 4.13 for the interpolation, with our own scripts for the force constants and sums", "known_error": "In our tests of r²SCAN on insulators without moments, the highest optical frequency at Γ, without any longitudinal shift, was typically 1.3% from the measured one (91 crystals) and the entropy at 298 K 1.2% (62), with nine in ten within about 6 and 4%, but one soft polar mode was 30% too low."}, "notes": ["The force constants are from frozen waves at 8 distinct wavevectors, on a superlattice that is at least 12 Å across.", "The LO–TO splitting is from Born charges and ε∞ found by perturbation theory with r²SCAN.", "The optical frequencies at Γ are without the shift of the longitudinal modes.", "The sums over the modes are given whether or not the crystal survives to each temperature, and leave out anharmonicity and thermal expansion.", "An instability between the calculated wavevectors could be missed, as could a weak one to a uniform strain.", "The Debye temperature is that of a Debye spectrum with the same mean frequency, and can lie far from the usual one, which rests on the sound waves.", "The dispersion's lines are in the reciprocal axes of the conventional cell, and run from Γ up to the wave that doubles the primitive cell. A point with * is interpolated, which is least sure for the lowest branches, and can make a real mode imaginary. At ζ = 0 the longitudinal modes have their shift for that direction.", "Wavevectors q are in the reciprocal axes of the conventional cell.", "The remaining notes are on the crystal's structure and ground state.", "The gap in r²SCAN is typically 20 to 30% too narrow, by our tests."], "caution": "The crystal's structure or ground state is in some doubt; see the notes after the results.", "values": {"has_imaginary_modes": false, "highest_frequency_cm-1": 915, "optical_frequencies_at_gamma_cm-1": [144, 144, 148, 148, 230, 230, 232, 232, 298, 303, 528, 532, 650, 656, 656, 658, 658, 662, 662, 667, 667, 669, 669, 772, 775, 866, 873], "highest_longitudinal_frequency_at_gamma_cm-1": 915, "frequencies_at_zone_boundary_cm-1": {"q = (0, 0, 3/2)": [77, 77, 78, 78, 154, 156, 195, 195, 201, 201, 242, 242, 425, 432, 579, 656, 656, 658, 658, 661, 661, 667, 667, 668, 668, 742, 822, 828, 896, 899], "q = (1/2, 0, 1/2)": [237, 258, 288, 289, 289, 344, 344, 347, 358, 388, 525, 529, 564, 570, 591, 649, 656, 660, 662, 662, 667, 670, 671, 685, 696, 736, 738, 747, 752, 753], "q = (0, 1/2, 1)": [253, 253, 272, 278, 321, 323, 328, 351, 380, 385, 524, 527, 565, 568, 591, 656, 657, 658, 659, 664, 667, 669, 672, 681, 696, 734, 738, 747, 751, 755]}, "dispersion_cm-1": {"(ζ, 0, 0)": {"ζ = 0": [0, 0, 0, 144, 144, 148, 148, 230, 230, 232, 232, 298, 303, 528, 532, 650, 656, 656, 658, 658, 662, 662, 667, 667, 669, 772, 775, 866, 873, 915], "ζ = 3/4": [176, 183, 212, 218, 254, 288, 305, 306, 340, 347, 371, 402, 437, 469, 520, 650, 655, 659, 659, 662, 670, 671, 676, 683, 690, 737, 785, 811, 857, 863], "ζ = 3/2": [253, 253, 272, 278, 321, 323, 328, 351, 380, 385, 524, 527, 565, 568, 591, 656, 657, 658, 659, 664, 667, 669, 672, 681, 696, 734, 738, 747, 751, 755]}, "(ζ, ζ, 0)": {"ζ = 0": [0, 0, 0, 144, 144, 148, 148, 230, 230, 232, 232, 298, 303, 528, 532, 650, 656, 656, 658, 658, 662, 662, 667, 667, 669, 772, 775, 866, 873, 915], "ζ = 1/3*": [277, 313, 314, 328, 349, 401, 403, 425, 442, 447, 488, 517, 521, 525, 540, 637, 645, 652, 660, 664, 683, 686, 688, 708, 709, 723, 724, 737, 739, 740], "ζ = 1/2": [253, 253, 272, 278, 321, 323, 328, 351, 380, 385, 524, 527, 565, 568, 591, 656, 657, 658, 659, 664, 667, 669, 672, 681, 696, 734, 738, 747, 751, 755]}, "(0, 0, ζ)": {"ζ = 0": [0, 0, 0, 144, 144, 148, 148, 230, 230, 232, 232, 298, 303, 530, 532, 656, 656, 658, 658, 662, 662, 667, 667, 669, 669, 772, 775, 866, 873, 907], "ζ = 3/4*": [39, 39, 78, 114, 114, 174, 174, 217, 217, 229, 239, 239, 367, 484, 566, 656, 656, 658, 658, 662, 662, 667, 667, 668, 668, 751, 799, 849, 886, 905], "ζ = 3/2": [77, 77, 78, 78, 154, 156, 195, 195, 201, 201, 242, 242, 425, 432, 579, 656, 656, 658, 658, 661, 661, 667, 667, 668, 668, 742, 822, 828, 896, 899]}}, "density_of_states": {"bin_width_cm-1": 50, "percent_of_modes": [0, 0, 1, 2, 5, 9, 9, 7, 5, 3, 7, 2, 3, 29, 7, 5, 3, 2, 0]}, "mean_frequency_cm-1": 532, "mean_frequency_by_element_cm-1": {"Al": 438, "N": 626}, "debye_temperature_of_the_mean_frequency_K": 1021, "widest_gap_cm-1": 46, "branch_groups": [{"branches": 15, "range_cm-1": [0, 591], "kinetic_energy_percent": {"Al": 79, "N": 21}}, {"branches": 10, "range_cm-1": [637, 709], "kinetic_energy_percent": {"N": 77, "Al": 23}}, {"branches": 5, "range_cm-1": [723, 915], "kinetic_energy_percent": {"N": 83, "Al": 17}}], "zero_point_energy_meV_per_atom": 99.0, "vibrational_free_energy_meV_per_atom": {"50 K": 99, "100 K": 99, "200 K": 96, "298 K": 88, "600 K": 36, "1000 K": -84}, "vibrational_entropy_J_per_K_mol_atoms": {"50 K": 0.1, "100 K": 1.0, "200 K": 5.0, "298 K": 9.8, "600 K": 22.8, "1000 K": 34.4}, "isochoric_heat_capacity_J_per_K_mol_atoms": {"50 K": 0.4, "100 K": 2.7, "200 K": 9.5, "298 K": 14.8, "600 K": 21.5, "1000 K": 23.6}, "isochoric_specific_heat_at_298_K_J_per_g_K": 0.724, "mean_on_site_force_constant_N_per_m": {"Al": 353, "N": 347}, "rms_displacement_along_one_axis_at_298_K_Å": {"Al": 0.055, "N": 0.058}, "rms_displacement_along_one_axis_at_0_K_Å": {"Al": 0.041, "N": 0.047}, "rms_displacement_by_axis_at_298_K_Å": {"Al": {"c": 0.056, "perpendicular to c": 0.055}, "N": {"c": 0.058, "perpendicular to c": 0.058}}}, "measured": ["Measured on AlN (P63mc): Debye temperature 966 K (single crystal, from elastic constants, average of measured single-crystal elastic constants).", "Measured on AlN (P63mc): Debye temperature 1150 K (298 K).", "Measured on AlN (wurtzite, P63mc): Debye temperature 680 °C, or 953 K.", "Measured on AlN (P63mc): heat capacity 15.1 J/(K·mol of atoms) (300 K, tabulated as constant-volume specific heat).", "Measured on AlN (P63mc): heat capacity 30.6 J/(mol K) (ceramic).", "Measured on AlN (P63mc): heat capacity 30.2 J/(mol K) (300 K, tabulated as constant-volume specific heat).", "Measured on AlN (F-43m): highest zone-centre phonon 646 cm⁻¹ (film, infrared spectroscopic ellipsometry).", "Measured on AlN (wurtzite, P63mc): standard entropy 20 J/(mol K) (298 K).", "Measured on AlN (P63mc): standard entropy 20.17 J/(mol K) (298.15 K).", "Measured on AlN (P63mc): standard entropy 20.2 J/(mol K) (single crystal, 298 K).", "Measured on AlN (wurtzite, P63mc): zone-centre LO phonon 112.8 meV, or 909.8 cm⁻¹.", "Measured on AlN (wurtzite, P63mc): zone-centre LO phonon 888 cm⁻¹ (298 K, A1, Raman scattering).", "Measured on AlN (P63mc): zone-centre LO phonon 910 cm⁻¹."], "structure": {"cell": {"a": 3.096, "c": 37.681}, "sites": [["Al", "3a", 0, 0, 0], ["Al", "3a", 0, 0, 0.1332], ["Al", "3a", 0, 0, 0.2664], ["Al", "3a", 0, 0, 0.5329], ["Al", "3a", 0, 0, 0.733], ["N", "3a", 0, 0, 0.0828], ["N", "3a", 0, 0, 0.216], ["N", "3a", 0, 0, 0.4828], ["N", "3a", 0, 0, 0.6829], ["N", "3a", 0, 0, 0.9496]], "relaxed_in": "r²SCAN", "starting_structure": "a calculated one from the Open Quantum Materials Database"}, "ground_state": {"method": "r²SCAN", "program": "dft", "energy_above_hull_meV_per_atom": 16, "magnetic_order": "none"}, "notes_on_the_results": {"notes": ["The zone's boundary is listed only where a wave doubles the cell. The softest mode there has 66% of its kinetic energy on Al and 34% on N, and moves the atoms mostly perpendicular to c.", "The remaining notes are on the crystal's structure and ground state.", "The crystal lies 16 meV per atom above another structure of this formula, a measured one (COD 9008860) in space group P6_3mc."]}, "run_times": {"this_property": ["r²SCAN single point, 71 runs: from 9 s (10 atoms, 128 k-points) to 20 s (20 atoms, 64 k-points) on 4 vCPUs (AMD EPYC), summing to 16 min.", "r²SCAN single point, 70 runs (40 atoms, 32 k-points): 8 to 14 s each on 16 vCPUs (AMD EPYC), summing to 12 min.", "r²SCAN DFPT permittivity and Born charges with their ground state (10 atoms, 121 k-points, further k-points of its own for the field's response): 7 s on 16 vCPUs (AMD EPYC).", "phonopy, phonon spectrum and thermal properties from given force constants (10 atoms): 3 s on 4 vCPUs (AMD EPYC).", "phonopy, phonon density of states from given force constants (10 atoms): 2 s on 4 vCPUs (AMD EPYC).", "phonopy, phonon dispersion from given force constants (10 atoms): 2 s on 4 vCPUs (AMD EPYC).", "Together these used 4.2 vCPU-hours."]}}